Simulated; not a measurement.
{"formula": "SrSn3O4", "space_group": "P-62c", "property": "lattice thermal conductivity", "of": {"temperature_K": 300}, "method": {"name": "harmonic phonons by finite displacements in r²SCAN", "program": "Our DFT code for the forces and phonopy 4.13 for the interpolation, with our own scripts for the force constants and sums", "known_error": "In our tests of r²SCAN, 11 of 136 crystals with a measured structure had an imaginary mode, and in 7 crystals whose lowest mode was at 20i to 73i cm⁻¹, VASP's lay within 9 cm⁻¹ of it."}, "notes": ["The values leave out spin–orbit coupling.", "The remaining notes are on the crystal's structure and ground state.", "The gap in r²SCAN is typically 20 to 30% too narrow, by our tests."], "caution": "Some of these results are doubtful; see the notes after them.", "values": {"conductivity_W_per_m_K": null}, "structure": {"cell": {"a": 7.501, "c": 5.97}, "sites": [["Sr", "2c", "1/3", "2/3", 0.25], ["Sn", "6h", 0.3423, 0.1632, 0.25], ["O", "2d", "2/3", "1/3", 0.25], ["O", "6g", 0.3898, 0, 0]], "relaxed_in": "r²SCAN", "starting_structure": "a calculated one, made by putting other elements into a structure from the Materials Project or the Crystallography Open Database and relaxing it with the learned potential PET-OMat"}, "ground_state": {"method": "r²SCAN", "program": "our DFT code", "energy_above_hull_meV_per_atom": 72, "magnetic_order": "none"}, "notes_on_the_results": {"notes": ["No conductivity was calculated, since the Boltzmann equation needs every phonon to be real.", "There are imaginary modes at 2 of the 4 wavevectors that were calculated. The lowest calculated mode is 97i cm⁻¹ at Γ. It has 95% of its kinetic energy on O. O moves furthest. So the crystal would distort at 0 K, unless zero-point motion prevents it. Heat can make such a structure stable, which harmonic phonons can't show."]}, "run_times": {"this_property": ["Our DFT code, r²SCAN single point (16 atoms, 96 k-points): 21 s on 4 vCPUs (AMD EPYC).", "Our DFT code, r²SCAN single point, 43 runs: from 12 s (16 atoms, 96 k-points) to 47 s (32 atoms, 48 k-points) on 16 vCPUs (AMD EPYC), summing to 20 min.", "Our DFT code, r²SCAN DFPT permittivity and Born charges with their ground state (16 atoms, 80 k-points, further k-points of its own for the field's response): 32 s on 16 vCPUs (AMD EPYC).", "phonopy, phonon spectrum and thermal properties from given force constants (16 atoms): 3 s on 4 vCPUs (AMD EPYC).", "phonopy, phonon density of states from given force constants (16 atoms): 2 s on 4 vCPUs (AMD EPYC).", "Together these used 5.5 vCPU-hours."]}}